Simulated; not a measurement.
{"material": "amorphous Hf₇₈W₂₂ oxide", "nominal_atomic_percent": {"Hf": 24.22, "O": 68.94, "W": 6.83}, "how_its_cells_were_made": "The learned potential PET-MAD-S 1.6 cooled 6 melts of about 102 atoms (starting temperature 4200 to 4500 K) at 92 to 99 K/ps, with its pressure corrected to DFT's, to 45% of their starting temperature, and then to 300 K in a few ps. VASP, in r²SCAN+rVV10 without spin, then relaxed each glass's atoms and volume at 0 K. Springs kept the hot anions from pairing. So fast a quench leaves more disorder than a real glass has, and the composition may really crystallise or unmix.", "cell": "Number 2 of 6. One cell's values scatter about the glass's.", "atoms_in_the_cell": {"Hf": 24, "O": 69, "W": 7}, "structure": {"method": "A learned potential's quench, last relaxed in r²SCAN+rVV10 by our DFT code.", "cubic_cell_side_angstrom": 10.943, "positions_angstrom": {"Hf": [[5.79, 0.71, 7.2], [6.84, 8.23, 7.05], [9.98, 7.6, 1.21], [7.72, 5.89, 9.04], [1.96, 8.23, 3.15], [1.84, 3.12, 10.93], [10.7, 3.31, 7.93], [9.66, 4.3, 0.31], [3.16, 6.89, 0.49], [5.86, 3.98, 6.73], [1.24, 5.45, 5.42], [0.99, 0.98, 5.56], [4.6, 1.45, 10.87], [4.51, 6.74, 4.44], [3.98, 6.82, 7.73], [2.93, 3.19, 7.94], [2.92, 9.54, 9.07], [3.32, 9.74, 5.9], [1.17, 5.2, 2.4], [8.8, 9.72, 4.13], [2.26, 10.52, 1.01], [7.22, 2.49, 2.44], [7.44, 2.33, 9.58], [0.34, 8.94, 6.6]], "O": [[9.6, 5.17, 8.16], [6.04, 6.88, 3.03], [7.69, 4.85, 10.91], [10.09, 5.56, 1.8], [2.75, 1.62, 0.94], [4.01, 8.89, 3.98], [1.08, 7.2, 1.4], [9.69, 8.5, 2.87], [0.37, 4.44, 10.11], [9.55, 9.09, 10.72], [10.45, 10.22, 5.25], [6.77, 9.65, 3.1], [1.69, 8.68, 5.13], [8.59, 2.66, 4.01], [8.93, 2.63, 1.32], [7.82, 6.39, 6.93], [3.25, 6.45, 2.85], [1.28, 2.45, 9.05], [9.37, 2.91, 9.5], [6.67, 4.36, 2.41], [2.5, 4.85, 0.84], [2.5, 8.3, 7.45], [0.35, 3.29, 1.52], [3.04, 6.25, 5.8], [0.31, 1.6, 3.68], [10.45, 4.32, 5.84], [7.99, 8.01, 8.91], [5.91, 6.72, 8.35], [7.96, 8.57, 5.48], [1.73, 6.6, 9.91], [5.95, 1.27, 3.33], [1.66, 4.19, 4.01], [8.59, 5.83, 4.19], [3.82, 7.79, 9.63], [6.77, 4.12, 8.6], [4.26, 10.8, 2.06], [8.01, 0.38, 5.28], [1.26, 9.95, 2.6], [1.19, 5.04, 7.74], [3.93, 10.62, 10.45], [1.51, 2.67, 6.56], [9.75, 6.37, 10.28], [10.48, 6.91, 5.98], [5.5, 5.27, 5.32], [4.12, 10.49, 7.67], [9.96, 1.9, 6.57], [0.82, 6.59, 3.85], [6.99, 10.03, 7.92], [5.65, 1.34, 9.17], [3.64, 2.99, 9.89], [7.98, 4.0, 6.23], [4.46, 2.37, 7.1], [4.94, 7.98, 6.26], [7.61, 1.71, 7.65], [0.26, 0.72, 0.89], [1.48, 10.56, 7.06], [9.85, 10.07, 8.04], [6.39, 2.12, 0.6], [8.13, 0.36, 10.02], [4.06, 4.82, 7.76], [6.35, 2.26, 5.68], [1.45, 9.8, 10.28], [5.26, 10.62, 5.39], [7.88, 7.19, 1.1], [5.18, 6.18, 0.54], [3.15, 8.63, 1.35], [8.99, 0.41, 2.63], [2.72, 0.42, 4.9], [10.92, 7.74, 8.28]], "W": [[8.27, 2.08, 5.73], [6.62, 6.02, 1.59], [0.25, 6.17, 9.04], [8.67, 9.75, 9.28], [5.29, 10.5, 3.49], [9.1, 5.63, 5.81], [10.34, 1.54, 2.16]]}}, "density": {"method": "The volume that VASP's r²SCAN+rVV10 gave after the learned potential's quench.", "known_error": "It was 4% from the measured density (root mean square) in 45 oxide glasses and dense films.", "g_per_cm3": 8.46}, "thermal_conductivity": {"method": "Calculated by the harmonic theory of Allen and Feldman, in r²SCAN+rVV10 without spin, by our plane-wave PAW DFT code. That relaxed the cell's atoms again at its volume, to 0.003 eV/Å, and found its force constants by perturbation theory, at 500 eV and Γ. They were interpolated to 4×4×4 wavevectors, with the long-ranged forces of the Born charges. A mode's diffusivity sums its couplings to the others by the heat flux, and we gave that sum's delta function a Gaussian's standard deviation of 1.1 meV, which is four spacings of the lower half of the modes. The modes have Bose–Einstein statistics, and the structure is frozen at every temperature. Anharmonicity, the long free paths of sound waves, any electrons' heat and a film's interfaces are left out.", "known_error": "It usually reads low, and it failed its check on films. For about 55 bulk oxide glasses at room temperature, it gave a median 0.8 of the measured value, and 0.65 to 1.1 for eight in ten. About a quarter of those were measured as diffusivities, which we multiplied by our own heat capacities. For 19 oxide and nitride films the median was 0.8 too, but that range was 0.5 to 1.6, and it predicted the changes between one laboratory's films no better than assuming none. In–Zn and In–Ga–Zn oxides read 0.45 to 0.75, and no oxide of Hf or Zr could be checked. Other temperatures are nearly unchecked, and the cold values can be much lower still, as Si₃N₄'s was at 100 K.", "at_300_k_w_per_m_k": 0.706, "along_x_y_and_z_at_300_k_w_per_m_k": [0.726, 0.684, 0.707], "by_temperature_w_per_m_k": {"100 K": 0.362, "150 K": 0.487, "200 K": 0.582, "250 K": 0.653, "300 K": 0.706, "400 K": 0.774, "500 K": 0.814, "600 K": 0.838}}, "dielectric_response": {"method": "Perturbation theory in r²SCAN+rVV10 by our DFT code, on a shifted 2×2×2 mesh, with the ions' part from the harmonic modes at Γ. One soft mode can dominate that part in a cell.", "known_error": "These weren't themselves checked against measurements. In 356 oxide cells both constants were a median 2% above those of a method in VASP, whose static constant erred by about 25% against measured oxides. That one was 1.6 to 1.8 times too high for five of nine films with much La or Zr, and only 0.4 to 0.6 of the four highest measured constants, those of Nb₂O₅, SrTa₂O₆, LaLuO₃ and a bismuth borate.", "electronic_dielectric_constant": 4.26, "static_dielectric_constant": 18.6, "mean_born_charges_e": {"Hf": 5.1, "O": -2.37, "W": 5.83}}, "run_times": ["r²SCAN+rVV10 relaxation, perturbation theory with a field and Allen–Feldman sums in our DFT code (100 atoms): 813 s on 16 vCPUs (AMD EPYC)."]}